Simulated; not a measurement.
{"formula": "RhTi5S10", "space_group": "P-1", "property": "relaxed structure and formation energy", "method": {"name": "r²SCAN", "program": "dft", "known_error": "On compounds other than oxides and halides in our tests, it missed measured formation enthalpies by 0.06 eV per atom and volumes by 1.6% on average. Its competing phases and elements may have used any of our builds. Put on one zero, their energies agreed within 0.13 meV per atom in nine of ten, but about one magnetic run in fifty ended in another state."}, "notes": ["A learned potential took the relaxation's first steps, and DFT finished it. No distortion of lower symmetry was looked for, except any that an order of spins or orbitals brings, so the crystal may be unstable against one.", "The hull is built from a list of measured and predicted phases of these elements, in the same method. Most of those were relaxed by a learned potential and then loosely by DFT, which in a few left the potential's cell as it was.", "In our tests the cohesive energies of 22 transition metals missed by 0.4 eV per atom on average, and a compound carries its elements' errors in proportion.", "The states at the Fermi level are averaged over about 0.1 eV.", "A label such as Ti1 counts that element's sites, in the structure's order.", "The formation energy is relative to fcc Rh, ω-Ti (lower in r²SCAN than its usual form) and orthorhombic S₈.", "Our list of phases has no other structure of this formula, so none was compared."], "structure": {"cell": {"a": 5.913, "b": 6.685, "c": 8.191, "alpha": 106.25, "beta": 110.89, "gamma": 90.17}, "sites": [["Rh", "1a", 0, 0, 0], ["Ti", "1e", 0.5, 0.5, 0], ["Ti", "2i", 0.1027, 0.6933, 0.2117], ["Ti", "2i", 0.308, 0.1039, 0.6037], ["S", "2i", 0.0151, 0.9552, 0.6999], ["S", "2i", 0.1879, 0.4497, 0.6996], ["S", "2i", 0.2136, 0.3458, 0.0976], ["S", "2i", 0.378, 0.8456, 0.0986], ["S", "2i", 0.4184, 0.7528, 0.504]], "relaxed_in": "r²SCAN", "before_relaxation": {"source": "a guess, made by putting other elements into another crystal's structure, and relaxing or resizing it with learned potentials", "space_group": "P-1", "cell": {"a": 5.905, "b": 6.708, "c": 8.241, "alpha": 106.72, "beta": 110.9, "gamma": 90.09}, "sites": [["Rh", "1a", 0, 0, 0], ["Ti", "1e", 0.5, 0.5, 0], ["Ti", "2i", 0.0937, 0.6955, 0.2083], ["Ti", "2i", 0.3126, 0.102, 0.6016], ["S", "2i", 0.0169, 0.9526, 0.6996], ["S", "2i", 0.1901, 0.4478, 0.7008], ["S", "2i", 0.2146, 0.3466, 0.0994], ["S", "2i", 0.3769, 0.8479, 0.0984], ["S", "2i", 0.4148, 0.7515, 0.5009]]}}, "values": {"formation_energy_eV_per_atom": -1.444, "energy_above_hull_meV_per_atom": 0, "cohesive_energy_eV_per_atom": 5.09, "band_gap_eV": 0.0, "states_at_fermi_level_per_eV_per_atom": 0.32, "unenhanced_sommerfeld_coefficient_mJ_per_K2_per_mol_of_atoms": 0.75, "density_g_per_cm3": 3.82, "volume_Å3_per_atom": 18.03, "magnetic_order": "none", "dimensions_of_bonding": 3, "is_polar": false, "nearest_neighbours_Å": {"Ti–S": 2.38, "Rh–S": 2.41}, "neighbours": {"Rh": "6 S (2 at 2.41 and 4 at 2.43 Å) and 2 Ti at 2.97 Å [RhS₆ octahedron]", "Ti1 and Ti3": "6 S at 2.41 to 2.46 Å [TiS₆ octahedron]", "Ti2": "6 S at 2.38 to 2.50 Å and 1 Rh at 2.97 Å [TiS₆ octahedron, angles 85 to 93°]", "S1, S3 and S4": "1 Rh at 2.41 to 2.43 Å and 3 Ti at 2.41 to 2.50 Å", "S2 and S5": "3 Ti at 2.38 to 2.43 Å"}, "shortest_distances_of_other_pairs_Å": {"Ti–Ti": 3.37}, "lowest_mixture_of_other_formulas": [{"formula": "RhTi6S12", "space_group": "C2/m", "share_of_atoms": 0.594, "formation_energy_eV_per_atom": -1.451, "structure_is_by_analogy": true}, {"formula": "RhTi4S8", "space_group": "C2/m", "share_of_atoms": 0.406, "formation_energy_eV_per_atom": -1.429, "structure_is_by_analogy": true}], "energy_above_that_mixture_meV_per_atom": -2}, "notes_on_the_results": {"notes": ["Through its 6 S, Rh shares faces with 2 Ti, and corners with 12 Ti. Through its 6 S, Ti1 shares edges with 6 Ti, and corners with 4 Rh. Through its 6 S, Ti2 shares a face with 1 Rh, edges with 6 Ti, and a corner with 1 Rh. Through its 6 S, Ti3 shares edges with 6 Ti, and corners with 3 Rh.", "The relaxed crystal is itself among the listed phases, one built by analogy with a form of CuTi₅S₁₀.", "No lower state came from starting with parallel or opposed spins."]}, "run_times": {"relaxation_and_ground_state": ["The learned potential PET-MAD, first guess at the structure, which DFT may not use (16 atoms): 16 s on 4 vCPUs (AMD EPYC).", "r²SCAN single point, 13 runs: from 9 s (16 atoms, 36 k-points, spin-polarised) to 63 s (16 atoms, 800 k-points) on 16 vCPUs, summing to 6.3 min.", "r²SCAN relaxation (16 atoms, 144 k-points, 6 steps): 32 s on 16 vCPUs (AMD EPYC).", "r²SCAN single point with band energies (16 atoms, 180 k-points, bands at 388 k-points): 24 s on 16 vCPUs (AMD EPYC).", "Together these used 1.9 vCPU-hours."]}}